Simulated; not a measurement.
{"formula": "Sr3Mg2Cu2As4", "space_group": "P-3m1", "property": "dielectric response", "method": {"name": "r²SCAN perturbation theory, at 0 K", "program": "dft", "known_error": "In our tests against measurements, in r²SCAN, electronic permittivities over 5, in transition metals' compounds, were typically 16% too high (12 crystals), and static ones under 20 in those compounds were 13% off (10, mostly measured at room temperature)."}, "notes": ["In our tests on crystals that have gaps under 1.5 eV and no Pb or Bi, the electronic permittivity was up to 40% off.", "Our six compounds of Cu had electronic permittivities 15 to 38% too high.", "The indices and the reflectance, at normal incidence, hold well below the gap and above the vibrations, and the polarisability is by Clausius and Mossotti's relation. A single permittivity is a mean over directions, and the single index and the reflectance follow from the mean electronic permittivity. The principal indices are listed lowest first, and the birefringence is their spread.", "Tensors have x along a and y in the plane of a and b, and a Born tensor is that of the atom at its site's listed position, with a row for each direction of the field. An element's sites are numbered in the structure's order.", "The listed frequencies are harmonic, at Γ and transverse, with each degenerate set given once. Stability away from Γ wasn't calculated."], "caution": "Some of these results are doubtful; see the notes after them.", "structure": {"cell": {"a": 4.317, "c": 15.979}, "sites": [["Sr", "1a", 0, 0, 0], ["Sr", "2c", 0, 0, 0.265], ["Mg", "2d", "1/3", "2/3", 0.4405], ["Cu", "2d", "1/3", "2/3", 0.867], ["As", "2d", "1/3", "2/3", 0.1325], ["As", "2d", "1/3", "2/3", 0.6113]], "relaxed_in": "r²SCAN", "starting_structure": "a calculated one from the Alexandria database"}, "values": {"static_permittivity": 16.0, "electronic_permittivity": 9.79, "ionic_permittivity": 6.2, "refractive_index": 3.13, "principal_refractive_indices": [2.853, 3.259, 3.259], "birefringence": 0.406, "reflectance_below_the_gap": 0.266, "electronic_polarisability_Å3_per_formula_unit": 45.9, "static_permittivity_tensor": [[16.1, 0, 0], [0, 16.1, 0], [0, 0, 15.8]], "electronic_permittivity_tensor": [[10.6, 0, 0], [0, 10.6, 0], [0, 0, 8.14]], "born_charges_e": [{"site": "Sr1", "mean": 2.45, "tensor": [[2.23, 0, 0], [0, 2.23, 0], [0, 0, 2.9]]}, {"site": "Sr2", "mean": 2.45, "tensor": [[2.2, 0, 0], [0, 2.2, 0], [0, 0, 2.95]]}, {"site": "Mg", "mean": 1.67, "tensor": [[1.72, 0, 0], [0, 1.72, 0], [0, 0, 1.58]]}, {"site": "Cu", "mean": 0.51, "tensor": [[0.92, 0, 0], [0, 0.92, 0], [0, 0, -0.3]]}, {"site": "As1", "mean": -2.94, "tensor": [[-3.14, 0, 0], [0, -3.14, 0], [0, 0, -2.54]]}, {"site": "As2", "mean": -2.92, "tensor": [[-2.82, 0, 0], [0, -2.82, 0], [0, 0, -3.13]]}], "infrared_active_frequencies_cm-1": [59, 86, 105, 119, 123, 139, 174, 178, 271, 290], "permittivity_that_each_adds": [0.01, 0.03, 0.01, 1.76, 0.18, 2.17, 0.0, 1.12, 0.76, 0.17], "other_optical_frequencies_cm-1": [56, 85, 95, 126, 126, 151, 179, 192, 257, 289], "highest_polar_longitudinal_frequency_cm-1": 302}, "ground_state": {"method": "r²SCAN", "program": "dft", "energy_above_hull_meV_per_atom": 7, "magnetic_order": "none"}, "notes_on_the_results": {"notes": ["The k-mesh may be coarse for the vibrations. It wasn't refined further, since a small error in their forces would change the static permittivity by under 4%.", "The least direct gap is only 0.87 eV in r²SCAN, whose gaps are usually too narrow, so the electronic permittivity and the figures that grow with it may be too large. In our tests r²SCAN's ε∞ was 7% above measurement in GaAs, but 29% in Cu₂O, whose band edge has d states.", "Of the 6.20 that the ions add to the mean permittivity, 2.17 comes from the vibration at 139 cm⁻¹ (kinetic energy 61% Sr and 31% As), 1.76 from that at 119 cm⁻¹ (62% Sr, 20% Cu and 15% As) and 1.12 from that at 178 cm⁻¹ (55% As and 44% Cu). The polar vibrations' mean frequency, weighted by what each adds and taken over inverse squares, is 144 cm⁻¹.", "The lowest optical vibration's kinetic energy is 38% Sr, 34% As and 27% Cu, and the highest one's 79% Mg and 18% As.", "The structure's symmetry forbids piezoelectricity.", "The remaining notes are on the crystal's structure and ground state.", "At its size, the gap in r²SCAN is typically 20 to 40% too narrow, by our tests, and can be under half the real one."]}, "run_times": {"this_property": ["r²SCAN DFPT Γ-point phonons, permittivity and Born charges with their ground state (11 atoms, 98 k-points, 242-point k-mesh for the density and further k-points of its own for the field's response): 2.4 min on 16 vCPUs (AMD EPYC)."]}}